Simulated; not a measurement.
{"formula": "RbY(TeO3)2", "space_group": "Pnma", "property": "the band gap in LAK, TASK, mTASK or HLE17, semilocal stand-ins for a hybrid", "method": {"name": "a meta-GGA made for gaps, starting from the crystal as relaxed in r²SCAN", "program": "VASP 6.6.1", "settings": {"functional": "mTASK"}, "run_in": "mTASK", "in_general": "Each meta-GGA is self-consistent on the ground state's structure and magnetic order, without spin–orbit coupling. Against measured gaps, our mean signed errors for s–p semiconductors and for insulators over 4.5 eV were: TASK +0.1 and −0.5 eV, mTASK +0.4 and +0.5, LAK −0.2 and −2.4, HLE17 −0.3 and −1.7, and r²SCAN −0.6 and −2.5. All were low for oxides with empty d shells, and TASK averaged −0.7 in oxides and fluorides. VASP gives the levels, and our own scripts find the band edges. Any check in GPAW calls Libxc through a wrapper of our own for LAK and HLE17, and makes some of its PAW files afresh."}, "structure": {"cell": {"a": 13.821, "b": 6.062, "c": 8.679}, "sites": [["Rb", "4c", 0.1338, 0.25, 0.0045], ["Y", "4c", 0.4073, 0.25, 0.7875], ["Te", "4c", 0.1954, 0.25, 0.506], ["Te", "4c", 0.4232, 0.25, 0.2165], ["O", "4c", 0.3273, 0.25, 0.5571], ["O", "4c", 0.4778, 0.25, 0.0203], ["O", "8d", 0.0081, 0.5143, 0.8003], ["O", "8d", 0.1985, 0.0131, 0.3691]], "relaxed_in": "r²SCAN", "starting_structure": "a measured one from the Crystallography Open Database"}, "values": {"band_gap_in_mTASK_in_eV": 4.57, "excess_of_the_least_direct_gap_over_the_band_gap_in_mTASK_in_eV": 0}, "notes_on_the_results": {"notes": ["Band gap in mTASK, by VASP, on the structure that r²SCAN gave: 4.57 eV, direct, at Γ.", "Band gap in r²SCAN itself, by our DFT code in the ground state: 3.50 eV, direct, at Γ."]}, "run_times": {"this_calculation": ["VASP, mTASK ground state and band-edge search (40 atoms, 12 k-points): 31 min on 16 vCPUs (AMD EPYC)."]}}